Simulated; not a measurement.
{"formula": "Ba2CaS3", "space_group": "P-3m1", "property": "spin–orbit splittings at the band edges", "method": {"name": "r²SCAN with spin–orbit coupling", "program": "dft", "known_error": "In our tests on 11 semiconductors with no atom heavier than tellurium, r²SCAN's split-off energies were typically 5% under the measured ones (in Carrier and Wei, arXiv:cond-mat/0403409), while its gaps are usually too narrow, and its spin splittings have had only one test against measurement (Sakano et al., arXiv:1205.3005)."}, "notes": ["The bands, and so the gap, were made self-consistent with spin–orbit coupling, with no atom moved.", "The crystal has an inversion, which with time reversal keeps every level twofold, so no band's spins are split.", "The remaining notes are on the crystal's structure and ground state.", "The gap in r²SCAN+rVV10 is typically 20 to 30% too narrow, by our tests."], "structure": {"cell": {"a": 4.341, "c": 10.723}, "sites": [["Ba", "2d", "1/3", "2/3", 0.3216], ["Ca", "1a", 0, 0, 0], ["S", "1b", 0, 0, 0.5], ["S", "2d", "1/3", "2/3", 0.8567]], "relaxed_in": "r²SCAN+rVV10", "starting_structure": "a calculated one from the Open Quantum Materials Database"}, "values": {"r²SCAN_gap_without_the_coupling_eV": 2.46, "r²SCAN_gap_with_the_coupling_eV": 2.44, "valence_top_at": "Γ", "conduction_bottom_at": "M", "valence_split_off_energy_eV": 0.12, "valence_spin_splitting_meV": 0, "valence_spin_splitting_coefficient_α_eV_Å": 0, "conduction_spin_splitting_meV": 0, "conduction_spin_splitting_coefficient_α_eV_Å": 0}, "ground_state": {"method": "r²SCAN+rVV10", "program": "dft", "energy_above_hull_meV_per_atom": 46, "magnetic_order": "none"}, "notes_on_the_results": {"notes": ["Without the coupling, the valence edge at Γ has three levels within 81 meV. With it, the second pair of levels there lies 67 meV lower than the first, and the third 167 meV lower. That fits one threefold level which the crystal field has split, with a split-off energy of 120 meV, though the levels' orbitals weren't examined.", "Without the coupling, the conduction edge isn't a threefold level that lies clear of the other bands, so it gets no split-off energy."]}, "run_times": {"this_property": ["r²SCAN single point, 2 runs (6 atoms): 3 s (81 k-points) and 8 s (243 k-points) on 4 vCPUs (AMD EPYC).", "r²SCAN single point with band energies, 2 runs (6 atoms, 81 k-points): 6 s (bands at 11 k-points) and 11 s (bands at 58 k-points) on 4 vCPUs (AMD EPYC).", "r²SCAN+SOC single point with band energies (6 atoms, 81 k-points, with a search for the band edges over many further k-points): 7 s on 16 vCPUs (AMD EPYC).", "Together these used 3.7 vCPU-minutes."]}}